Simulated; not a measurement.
{"material": "amorphous SiO₂/largely crystalline HfO₂ with an oxide layer of 75% Sc and 25% Y", "family": "dipole layers between amorphous silica and largely crystalline hafnia", "design": {"dopant": "Y", "codopant": "Sc", "share": 75}, "added_cations_1e14_per_cm2": {"Sc": 5.44, "Y": 1.81}, "method": "Learned potentials made this structure. NEP89 quenched the two films, and PET-MAD relaxed them, and then, with every mass set to 25 u, melted the middle of the stack at 5000 K, held it at 3200 K for 4.5 ps, cooled it to 1400 K in 9 ps and then to 100 K, and relaxed it. r²SCAN at 500 eV (PAW, Γ point, dipole correction) then relaxed it for up to 12 steps, towards 0.12 eV/Å. Atoms tagged 0 stayed where the potentials put them, and those tagged 2 moved as one body. The undoped stacks' and crystalline oxides' values were calculated beforehand in the DFT code, with the same PAW files. A threshold shift is the vacuum step of a blank, which is the same stack with a layer of HfO₂, less this stack's.", "check_against_measurements": "This method missed its check: for six elements, differences between mean shifts were 0.32 V off, where 0.25 was allowed and predicting no change gives 0.44. That supports a large change's direction, and not its size. The other quantities are unchecked. Measured with Sc alone, in other stacks: −0.05 V for a whole film of its oxide, with fixed charge taken out (Adachi et al., ECS Transactions 11(4), 157, 2007). Measured with Y alone, in other stacks: −0.14 V for 0.1 nm of its oxide, and −0.22 V for 0.7 nm (Zheng et al., IEEE Transactions on Electron Devices, 2022).", "limits": "There is no silicon channel, gate metal or fixed charge, and the layer was put at the interface by hand. The potentials have no explicit long-range electrostatics. PET-MAD's energies favour large dipoles more than r²SCAN's do, so it probably exaggerates differences between layers. The slab's free faces can set its gap. The melt's height is fixed by an assumed volume for each oxide, which the added thickness mostly repeats.", "note": "This is one small glass. Its step scatters from glass to glass by 0.6 to 1.2 V, depending on the layer, so only the mean of many is a prediction. A state's shares are as the DFT code divides it among the atoms, and another division would give other shares.", "zero_of_the_shifts": "The blank only adds HfO₂ to HfO₂, which should shift nothing, yet its vacuum step lies 0.26 ± 0.05 V from that of the stack with no layer, for an unknown cause. So the zero of these shifts is unsure by about that much, and those from the blank were mostly more negative than the measured ones. This layer's mean shift is negative from the blank and positive from the stack with no layer, so the calculation doesn't show which way it moves a threshold.", "threshold_shift_of_all_cells_V": {"mean": -0.136, "standard_error": 0.066, "cells": 128, "mean_from_the_stack_with_no_layer": 0.129}, "r2SCAN": {"vacuum_step_hafnia_less_silica_eV": -2.194, "slab_gap_eV": 3.845, "highest_filled_state_shares": {"Si": 0.02, "O": 0.95, "Hf": 0.01, "Sc": 0.02, "Y": 0.01}, "lowest_empty_state_shares": {"Si": 0.0, "O": 0.39, "Hf": 0.61, "Sc": 0.0, "Y": 0.0}, "threshold_shift_V": 0.927, "largest_force_left_eV_per_angstrom": 0.42, "dopants": {"Sc": {"effective_coordination_number": 4.74, "oxygen_bond_angstrom": 2.059, "share_of_its_oxygens_on_Si": 0.55, "share_of_its_oxygens_on_Hf": 0.3}, "Y": {"effective_coordination_number": 4.68, "oxygen_bond_angstrom": 2.244, "share_of_its_oxygens_on_Si": 0.33, "share_of_its_oxygens_on_Hf": 0.44}}, "Si_O_Si_bridges": 43, "oxygens_on_one_Si": 10, "O_O_bonds": 0}, "structure_from_the_learned_potentials": {"cell_angstrom": [10.5, 10.5, 29.0], "elements": "Si O Si O O O O O O Si O O Si O O O Si O O O Si O O O Si O O O O O Si O Si Si Si Si Si Si O O O O O Si Si O O O Si O O Si O Si Si O O Si O Si O O O O Si O O O O O Si O O O O Hf O O O O Hf O O Hf O Hf Hf O O O O O Hf O Hf O Hf O Hf Hf Hf O Hf O Hf O Hf O Hf O O Hf O O Hf O Hf O O O O O O Hf Hf Hf Hf O O O O Hf O O O O O O O O O Hf O O O Sc Sc Sc O Sc Sc O O O O Y O O Y Sc O O O O", "tags": "11010110011110111000000011111010111100011100100100101001100110111001000112222112122212121111211211121212221122211211221112111221122222221111221211111111111111111111", "positions_angstrom": [[9.074, 5.6, 14.149], [4.077, 6.114, 16.625], [9.562, 9.841, 6.572], [10.363, 8.36, 11.632], [8.583, 8.67, 5.963], [1.162, 2.733, 12.599], [2.98, 1.071, 11.882], [3.155, 3.699, 8.127], [9.185, 4.072, 5.867], [2.117, 6.38, 10.708], [3.676, 9.66, 10.289], [9.933, 0.601, 11.553], [7.831, 8.257, 9.736], [2.905, 9.26, 7.859], [2.03, 7.713, 9.83], [5.723, 3.288, 10.047], [2.411, 9.194, 9.406], [1.441, 1.63, 7.562], [7.373, 2.01, 6.046], [2.531, 6.176, 7.577], [7.741, 3.559, 6.498], [5.068, 5.57, 7.856], [2.299, 7.861, 5.636], [6.284, 1.317, 8.318], [3.567, 10.062, 11.847], [1.581, 2.702, 9.919], [8.957, 9.429, 9.785], [5.618, 5.196, 11.911], [7.512, 0.17, 12.178], [8.574, 0.166, 7.588], [6.56, 9.396, 12.2], [7.752, 3.458, 8.153], [2.97, 7.527, 13.41], [6.919, 2.544, 9.25], [5.13, 3.712, 11.537], [8.481, 1.366, 11.756], [7.122, 0.737, 7.061], [2.515, 6.272, 5.959], [0.587, 4.054, 7.582], [2.6, 6.49, 12.217], [5.07, 10.076, 12.485], [3.263, 5.526, 9.95], [2.121, 0.061, 5.658], [1.067, 1.28, 5.993], [9.837, 6.82, 11.311], [4.037, 5.784, 5.482], [10.129, 0.573, 5.659], [1.085, 10.039, 9.857], [3.575, 5.255, 8.411], [0.416, 9.106, 7.083], [8.574, 2.426, 12.999], [7.108, 8.424, 6.662], [9.232, 6.167, 12.644], [5.492, 5.781, 6.296], [1.964, 9.177, 6.533], [6.592, 8.673, 10.712], [4.486, 7.277, 13.848], [1.657, 3.068, 8.299], [7.347, 8.009, 8.222], [2.239, 2.516, 11.432], [8.597, 6.918, 10.265], [6.373, 9.893, 6.503], [0.554, 5.89, 10.752], [3.509, 3.517, 11.543], [10.241, 9.736, 10.72], [0.985, 2.749, 5.284], [1.237, 5.369, 5.411], [7.998, 2.035, 10.359], [6.233, 7.219, 6.03], [6.572, 4.59, 5.97], [0.334, 4.105, 5.981], [9.491, 6.749, 15.214], [7.822, 9.628, 19.562], [2.366, 8.171, 21.895], [0.603, 3.238, 23.71], [4.114, 7.058, 22.182], [5.86, 5.651, 21.696], [0.623, 1.643, 20.047], [0.675, 4.256, 19.593], [7.619, 0.431, 23.647], [6.0, 0.352, 19.434], [4.11, 3.242, 23.709], [0.609, 0.429, 23.653], [4.108, 1.807, 22.184], [6.594, 1.206, 17.749], [0.614, 7.055, 22.189], [9.394, 5.476, 19.534], [7.606, 3.241, 23.706], [7.608, 6.798, 20.073], [0.445, 8.74, 16.578], [9.364, 7.106, 18.212], [9.449, 4.23, 17.822], [9.357, 4.39, 23.284], [9.396, 1.519, 17.951], [5.947, 5.3, 19.547], [2.353, 0.394, 21.699], [9.351, 0.491, 19.654], [6.04, 4.04, 17.818], [7.749, 2.972, 18.022], [2.356, 4.39, 23.284], [2.275, 0.33, 19.543], [5.858, 2.922, 21.889], [0.701, 8.109, 18.462], [4.107, 5.682, 23.65], [0.604, 1.804, 22.182], [4.121, 8.49, 23.71], [7.466, 8.079, 18.356], [0.618, 6.791, 20.105], [5.86, 4.392, 23.278], [7.614, 8.49, 23.708], [5.865, 8.174, 21.887], [4.102, 7.602, 18.086], [1.951, 1.279, 17.856], [9.358, 5.65, 21.703], [2.303, 5.348, 19.581], [2.118, 4.171, 17.252], [9.368, 9.643, 23.279], [9.368, 8.172, 21.895], [0.597, 2.363, 15.896], [7.966, 2.741, 15.992], [5.492, 9.126, 18.475], [0.619, 8.487, 23.716], [4.047, 6.861, 19.943], [4.198, 4.21, 16.922], [0.602, 2.868, 17.866], [7.61, 1.806, 22.177], [5.867, 9.64, 23.279], [2.046, 6.661, 17.994], [4.139, 1.105, 19.913], [5.862, 0.398, 21.696], [7.606, 5.683, 23.656], [7.614, 7.057, 22.183], [4.111, 0.431, 23.652], [2.356, 2.918, 21.898], [9.363, 0.397, 21.692], [2.351, 5.646, 21.7], [3.088, 0.542, 14.88], [7.703, 4.296, 19.705], [4.033, 4.397, 19.215], [0.394, 9.664, 19.613], [0.608, 5.679, 23.66], [2.366, 9.64, 23.284], [7.617, 1.67, 20.041], [9.357, 2.925, 21.89], [5.659, 2.68, 12.685], [9.328, 8.751, 15.341], [6.884, 3.091, 14.325], [10.362, 2.57, 14.035], [10.246, 4.532, 14.49], [4.541, 1.484, 14.11], [7.751, 0.704, 16.018], [2.677, 9.118, 18.48], [2.709, 9.019, 12.735], [1.94, 7.254, 14.615], [4.81, 3.29, 15.27], [1.065, 5.915, 15.896], [7.505, 5.154, 14.268], [9.639, 0.178, 14.982], [1.357, 0.286, 15.939], [6.136, 6.475, 13.271], [7.066, 8.291, 13.254], [6.379, 1.056, 14.722], [6.026, 6.693, 18.098], [7.904, 9.119, 16.648]]}, "structure_after_r2SCAN": {"cell_angstrom": [10.5, 10.5, 29.0], "elements": "Si O Si O O O O O O Si O O Si O O O Si O O O Si O O O Si O O O O O Si O Si Si Si Si Si Si O O O O O Si Si O O O Si O O Si O Si Si O O Si O Si O O O O Si O O O O O Si O O O O Hf O O O O Hf O O Hf O Hf Hf O O O O O Hf O Hf O Hf O Hf Hf Hf O Hf O Hf O Hf O Hf O O Hf O O Hf O Hf O O O O O O Hf Hf Hf Hf O O O O Hf O O O O O O O O O Hf O O O Sc Sc Sc O Sc Sc O O O O Y O O Y Sc O O O O", "tags": "11010110011110111000000011111010111100011100100100101001100110111001000112222112122212121111211211121212221122211211221112111221122222221111221211111111111111111111", "positions_angstrom": [[9.116, 5.84, 14.077], [5.331, 6.201, 16.156], [9.562, 9.841, 6.572], [10.466, 8.419, 11.563], [8.583, 8.67, 5.963], [1.335, 2.754, 12.592], [3.048, 1.076, 11.663], [3.155, 3.699, 8.127], [9.185, 4.072, 5.867], [2.153, 6.393, 10.704], [3.772, 9.523, 10.293], [10.032, 0.631, 11.403], [7.928, 8.259, 9.682], [2.905, 9.26, 7.859], [2.013, 7.687, 9.779], [5.828, 3.453, 10.036], [2.483, 9.159, 9.4], [1.441, 1.63, 7.562], [7.373, 2.01, 6.046], [2.531, 6.176, 7.577], [7.741, 3.559, 6.498], [5.068, 5.57, 7.856], [2.299, 7.861, 5.636], [6.284, 1.317, 8.318], [3.64, 10.099, 11.798], [1.626, 2.77, 9.925], [9.063, 9.419, 9.686], [5.602, 5.252, 12.176], [7.698, 0.043, 12.186], [8.574, 0.166, 7.588], [6.635, 9.338, 12.153], [7.752, 3.458, 8.153], [2.838, 7.669, 13.396], [6.919, 2.553, 9.239], [5.272, 3.798, 11.562], [8.569, 1.302, 11.667], [7.122, 0.737, 7.061], [2.515, 6.272, 5.959], [0.587, 4.054, 7.582], [2.662, 6.583, 12.203], [5.186, 10.144, 12.369], [3.289, 5.516, 9.964], [2.121, 0.061, 5.658], [1.067, 1.28, 5.993], [9.905, 6.888, 11.247], [4.037, 5.784, 5.482], [10.129, 0.573, 5.659], [1.2, 10.071, 9.796], [3.575, 5.255, 8.411], [0.416, 9.106, 7.083], [8.776, 2.415, 12.83], [7.108, 8.424, 6.662], [9.205, 6.446, 12.605], [5.492, 5.781, 6.296], [1.964, 9.177, 6.533], [6.712, 8.667, 10.67], [4.253, 7.456, 14.068], [1.657, 3.068, 8.299], [7.347, 8.009, 8.222], [2.365, 2.552, 11.388], [8.733, 6.923, 10.138], [6.373, 9.893, 6.503], [0.604, 5.878, 10.81], [3.668, 3.506, 11.574], [10.341, 9.764, 10.61], [0.985, 2.749, 5.284], [1.237, 5.369, 5.411], [7.966, 1.936, 10.313], [6.233, 7.219, 6.03], [6.572, 4.59, 5.97], [0.334, 4.105, 5.981], [9.666, 6.87, 15.199], [9.012, 9.76, 19.088], [3.525, 8.368, 21.48], [1.762, 3.435, 23.295], [5.274, 7.254, 21.767], [7.02, 5.848, 21.281], [1.764, 1.857, 19.646], [1.708, 4.492, 19.36], [8.778, 0.628, 23.232], [7.148, 0.46, 19.074], [5.27, 3.439, 23.294], [1.768, 0.626, 23.238], [5.268, 2.004, 21.769], [7.682, 1.353, 17.415], [1.774, 7.252, 21.774], [10.496, 5.73, 19.163], [8.766, 3.438, 23.291], [8.782, 6.986, 19.658], [1.288, 9.348, 16.422], [10.578, 7.279, 17.751], [10.554, 4.51, 17.415], [10.516, 4.587, 22.868], [10.546, 1.75, 17.61], [7.078, 5.462, 19.15], [3.512, 0.591, 21.284], [10.505, 0.6, 19.244], [7.109, 4.138, 17.459], [8.814, 3.091, 17.625], [3.516, 4.586, 22.869], [3.444, 0.54, 19.093], [7.018, 3.119, 21.474], [1.938, 8.336, 18.011], [5.266, 5.878, 23.235], [1.764, 2.001, 21.766], [5.28, 8.687, 23.295], [8.622, 8.209, 17.863], [1.776, 7.03, 19.682], [7.019, 4.588, 22.863], [8.774, 8.687, 23.293], [7.024, 8.371, 21.472], [5.263, 7.774, 17.646], [3.032, 1.569, 17.461], [10.517, 5.847, 21.288], [3.404, 5.588, 19.16], [3.188, 4.405, 17.217], [10.527, 9.84, 22.864], [10.528, 8.369, 21.48], [1.422, 3.033, 15.628], [8.896, 2.77, 15.561], [6.662, 9.259, 18.096], [1.779, 8.684, 23.301], [5.215, 7.059, 19.524], [5.197, 4.355, 16.695], [1.692, 3.108, 17.778], [8.769, 2.003, 21.762], [7.027, 9.836, 22.864], [3.296, 6.913, 17.604], [5.304, 1.286, 19.508], [7.021, 0.595, 21.281], [8.765, 5.88, 23.241], [8.774, 7.254, 21.768], [5.271, 0.628, 23.237], [3.515, 3.115, 21.483], [10.522, 0.594, 21.277], [3.51, 5.843, 21.285], [3.655, 0.516, 14.594], [8.841, 4.462, 19.279], [5.171, 4.592, 18.932], [1.606, 9.857, 19.241], [1.768, 5.876, 23.246], [3.525, 9.837, 22.869], [8.773, 1.81, 19.642], [10.516, 3.122, 21.475], [6.0, 2.707, 12.544], [10.481, 8.826, 14.995], [7.321, 3.181, 14.154], [10.51, 2.632, 13.989], [10.248, 4.667, 14.149], [5.142, 1.401, 13.895], [8.502, 0.7, 15.604], [3.878, 9.342, 18.088], [2.68, 9.15, 12.701], [1.63, 7.408, 14.463], [5.416, 3.259, 15.104], [1.134, 5.451, 15.586], [7.62, 5.268, 14.293], [10.407, 0.449, 14.631], [1.983, 0.812, 15.616], [5.913, 6.5, 13.679], [6.86, 8.211, 13.25], [6.931, 1.117, 14.607], [7.18, 6.826, 17.69], [8.89, 9.259, 16.179]]}, "run_times": ["melt and quench of 2 cells with the learned potential PET-MAD, 64 runs (164 atoms): 3,015 to 5,520 s each on 4 vCPUs (AMD EPYC, Intel Xeon).", "r²SCAN relaxation, 128 runs (164 atoms): 101 to 997 s each on 16 vCPUs (AMD EPYC, Intel Xeon).", "HSE06 single point, 4 runs (164 atoms): 421 to 898 s each on 16 vCPUs (AMD EPYC, Intel Xeon)."]}